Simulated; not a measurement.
{"film": "amorphous In–Ga–Zn oxide (In:Ga:Zn = 2:1:2)", "defect": "an oxygen vacancy", "series": "Oxygen vacancies in amorphous In–Ga–Zn oxide (In:Ga:Zn = 2:1:2), from site to site", "method": "Plane-wave PAW DFT in our DFT code, at the one k-point (¼, ¼, ¼) and at the film's own fixed lattice. r²SCAN found the structures, with the middle of a smooth cutoff at 330 eV in the searches and then at 540 eV. HSE06, DD-PBE0 and HISS are single points at those structures, at 510 eV. DD-PBE0 has 1/ε∞ = 0.265 of exact exchange, by the film's calculated ε∞, and HISS is a double range-separated hybrid. An even number of electrons was relaxed without spin, and then tested for a lower magnetic state in r²SCAN, but in the hybrids only at saddles with a narrow gap. \"HSE06, relaxed\" is no single point, but has each structure converged again in HSE06. At each charge DFT relaxed starting structures about the site, and for a full shell that stayed there a learned potential proposed more. The lowest form at the site was taken, which needn't be the lowest in the cell. Where hops were searched, it then settled, step by step, into any lower minimum that it reaches with its electrons kept, either over less than 0.2 eV or, if that minimum is no hop away, by a way no higher than its lowest hop. Values are for the settled form unless they say otherwise. A vacancy lies at that O site of the perfect film which is left over when all O are matched to those by the least movement, so it can move while trapped electrons stay on some of the same metals. An ionised one often settles at another site, and its main level then includes that move. Annealing, which wasn't done, would let an ionised one find lower sites and the glass close up further about it, and so raise its levels. A formation energy has the Fermi level at the conduction edge, counts O from ½O₂ and H from ½H₂ at rest, and has Kumagai and Oba's correction for a charge's images. A level (q/q′) is the Fermi level at which those charges tie. Levels are counted from the same method's conduction edge in the perfect cell, with its atoms at rest, so a negative one is in the gap and a positive one in the band. That edge is at Γ, from a 2×2×2 mesh. Electrons that spread over more than a quarter of the atoms are the band's, and give no value. Atoms' shares and charges, lengths and harmonic wavenumbers are r²SCAN's. A free energy adds the ideal gas and three modes for each atom that comes or goes, and no other change in the film's vibrations or edges. To see whether the glass itself had relaxed, each full shell's form was undone, with any missing O put back in the best of up to 25 holes. A form one hop away wasn't, and may include such a gain. It's the end of one of the lowest few hops, and others may end lower. In, Ga and Zn count as bonded to O within 2.65, 2.35 and 2.5 Å, and to H within 2.45, 2.2 and 2.25. A bond to O is broken or made if it passes that by 0.15 Å on both sides. Coordinates are in Å from the O, the vacant site, the H or the middle of two H.", "film's_making": "The film is modelled by 7 cubic, periodic and stoichiometric cells of 161 atoms, with no surface and no hydrogen of their own. A learned potential cooled each from a melt, at 10 K/ps from 1,900 to 700 K, at no pressure. 1 more of this film's cells was dropped for beginning to crystallise. r²SCAN relaxed the cells to zero pressure, though a cube keeps a shear stress of about 1 GPa, and aged them: it put a vacancy (neutral, and +2) or a proton at each O, or a hydride beside each metal atom, relaxed, undid that and relaxed again, and kept any form that was over 0.04 eV lower with no O–O or metal–metal bond. A wider search can still find lower ones. A sputtered or ALD film isn't made so, and its structure may differ.", "known_errors": "At 34 sites r²SCAN's search was repeated with twice the effort and another seed. Of their 60 forms, 49 kept their energy within 0.05 eV. Seven came out lower, by up to 0.4 eV (about 30% of r²SCAN's gap), and four higher, by up to 0.75. Forms in five compositions were relaxed again in cells eight times as large, in r²SCAN at the lower cutoff and with no new search. Some bare vacancies then gave their electrons to the band, and fell by 0.4 to 1.5 eV (30% of r²SCAN's gap or more), so the small cell can hold forms that a film wouldn't. They were all three neutral ones whose filled level lay within 0.3 eV of the conduction edge, three of 13 from there to 0.7, and seven of nine at +1 within 0.6, but none of 13 deeper forms. With electrons kept at the defect, 39 levels moved by 0.05 eV (root mean square; 4% of that gap), and 81 formation energies by 0.06, but 20 others, in which more than five atoms move over 0.5 Å, by 0.18 (15%). At the same structures, 16 r²SCAN levels differed in VASP by 0.04 eV, and 40 formation energies by 0.07 (root mean squares; 3 and 5% of the gap). From each method's conduction edge, 29 levels lay on average 0.57 eV higher in r²SCAN than in the RPA with G₀W₀'s edge, and 0.40 higher in HSE06 (19 and 14% of G₀W₀'s gap). DD-PBE0's and HISS's differed from the RPA's by 2 and 5% of it (root mean squares), though their gaps are 17% wider. Where the ionised vacancy barely stays at its site, how far it settles depends on the search. ", "lab_check": "We found no measured thermodynamic level or formation energy of this defect in an amorphous film, so those and their trends with composition are unchecked. In crystalline ZnO, each method makes the vacancy deep, with no stable +1 charge, as is observed. Its filled level's depth there was 32% (1.0 eV) less than its absorption peak's energy in HSE06, which misses our bar of 0.8 eV, and 9 to 11% less in DD-PBE0 and HISS. With no bar set, 53 neutral vacancies' filled levels in amorphous InGaZnO₄ were compared with the mean optical depths of states in two sorts of transistor, which were put down to vacancies only by comparison with DFT. On average HSE06's were 17 and 31% too shallow, DD-PBE0's 36 and 13% too deep, and HISS's within 15%. HSE06's gap of amorphous InGaZnO₄ is 21% under measured ones, and DD-PBE0's and HISS's are 8 to 9% over.", "cell": {"atoms": "In28 Ga14 Zn28 O91", "side_Å": 12.69, "film's_density_g/cm³": 6.03}, "site": "cell 7, site 159 (In2GaZn), an O that was chosen at random, apart from its cell's others", "that_O_in_the_perfect_film": {"its_metals_(and_how_many_O_each_has)": "Ga at 1.85 Å (4 O), Zn at 1.90 Å (4 O), In at 2.27 Å (6 O), In at 2.56 Å (6 O)", "Bader_charge_e": -1.32, "electron's_potential_energy_over_the_mean_at_O_eV": 0.18, "atoms_within_3.5_Å_xyz": "O 0.00 0.00 0.00; Ga -1.19 -0.79 1.17; Zn 0.29 -0.76 -1.72; In 0.55 2.19 -0.14; In 1.69 0.09 1.92; O 0.40 1.94 1.94; O 2.49 1.22 0.32; O -0.03 -0.98 2.68; O -2.62 0.38 1.42; O -1.73 -2.45 0.53; O 2.18 -0.62 -2.14; O -1.80 2.66 0.04; O -0.01 -2.65 -2.01; O 0.14 2.57 -2.13; Zn -1.55 2.08 2.12"}, "cell's_gap_eV": {"r²SCAN": 1.11, "HSE06": 2.23, "DD-PBE0": 3.07, "HISS": 3.14, "HSE06, relaxed": 2.27}, "calculated_static_permittivity_in_the_correction": 13.2, "charges": [{"charge": "+2", "starting_structures": "28, of which 3 went to another place or bonding", "film's_change": {"furthest_move": "O by 1.24 Å", "move_over_0.5_Å": "6 O, 3 Zn and 1 In", "bonds_broken": "2 In–O, 1 Ga–O and 5 Zn–O", "bonds_made": "2 In–O, 1 Ga–O and 4 Zn–O"}, "atoms_within_3.5_Å_xyz": "Ga -0.98 -0.44 1.16; O 0.05 1.16 1.20; O -0.95 -1.76 -0.18; Zn 0.13 -1.10 -1.79; In 0.95 2.41 -0.27; O 1.92 -0.39 -1.99; In 1.93 0.09 2.02; O 0.09 -0.99 2.63; O 2.57 1.13 0.31; O -2.73 0.04 0.87; O 0.11 2.53 -2.12; Zn -1.41 2.31 2.00; O -1.99 2.85 0.16", "formation_energy_eV": {"r²SCAN": 3.25, "HSE06": 3.54, "DD-PBE0": 4.32, "HISS": 4.76, "HSE06, relaxed": 3.62}, "of_which_the_images'_correction_in_r²SCAN_eV": 0.37, "a_lower_form_one_hop_away": {"hop": "the vacancy moves", "barrier_in_r²SCAN_eV": 0.69, "formation_energy_eV": {"r²SCAN": 3.05, "HSE06": 3.3, "DD-PBE0": 4.06, "HISS": 4.47, "HSE06, relaxed": 3.34}}}, {"charge": "+1", "starting_structures": "3, of which 1 gave electrons to the conduction band", "trapped_electrons": {"of_the_highest_filled_level": "Ga with 3 O has 22% (and gains 0.42 e), Zn with 3 O has 22% (and gains 0.25 e)", "closest_of_those_metals": "Ga–Zn at 3.14 Å, against 3.24 in the perfect film"}, "film's_change": {"furthest_move": "In by 0.43 Å"}, "trapped_electrons'_Kohn–Sham_level_eV": {"r²SCAN": -0.7, "HSE06": -1.25, "DD-PBE0": -2.03, "HISS": -1.85, "HSE06, relaxed": -1.23}, "formation_energy_eV": {"r²SCAN": 4.19, "HSE06": 4.22, "DD-PBE0": 4.62, "HISS": 5.01, "HSE06, relaxed": 4.25}, "of_which_the_images'_correction_in_r²SCAN_eV": 0.12}, {"charge": "0", "starting_structures": "33, of which 9 gave electrons to the conduction band", "trapped_electrons": {"of_the_highest_filled_level": "Zn with 2 O has 21% (and gains 0.53 e), Ga with 3 O has 18% (and gains 0.67 e)", "closest_of_those_metals": "Zn–Ga at 2.49 Å, against 3.24 in the perfect film"}, "film's_change": {"furthest_move": "Zn by 0.65 Å", "move_over_0.5_Å": "2 Zn and 2 In", "bonds_broken": "2 In–O and 2 Zn–O", "bonds_made": "2 In–O and 2 Zn–O"}, "atoms_within_3.5_Å_xyz": "Zn 0.43 -0.86 -1.14; Ga -0.96 -0.85 0.91; In 0.85 2.51 -0.14; O 0.42 1.92 1.81; In 1.83 0.09 2.01; O -2.47 0.31 1.15; O 2.52 1.19 0.36; O 0.07 -0.98 2.64; O 2.08 -0.51 -2.04; O -1.74 -2.61 0.68; Zn -1.52 2.08 1.97; O 0.20 -2.68 -1.89; O 0.17 2.60 -2.05; O -1.84 2.80 0.05", "trapped_electrons'_Kohn–Sham_level_eV": {"r²SCAN": -0.92, "HSE06": -1.58, "DD-PBE0": -2.36, "HISS": -2.19, "HSE06, relaxed": -1.57}, "formation_energy_eV": {"r²SCAN": 3.74, "HSE06": 3.48, "DD-PBE0": 3.49, "HISS": 3.74, "HSE06, relaxed": 3.47}, "a_lower_form_one_hop_away": {"hop": "the vacancy moves", "barrier_in_r²SCAN_eV": 1.49, "formation_energy_eV": {"r²SCAN": 3.13, "HSE06": 2.89, "DD-PBE0": 2.91, "HISS": 3.25, "HSE06, relaxed": 2.89}}}], "level_(+2/0)_from_the_conduction_edge_eV": {"r²SCAN": 0.25, "HSE06": -0.03, "DD-PBE0": -0.41, "HISS": -0.51, "HSE06, relaxed": -0.08}, "that_level_with_the_lower_forms_one_hop_away_eV": {"r²SCAN": 0.04, "HSE06": -0.21, "DD-PBE0": -0.57, "HISS": -0.61, "HSE06, relaxed": -0.23}, "stable_charge_at_the_conduction_edge,_before_any_hop": {"r²SCAN": "+2", "HSE06": "0", "DD-PBE0": "0", "HISS": "0", "HSE06, relaxed": "0"}, "those_methods_agree_on_it": false, "levels_with_every_charge_at_the_chosen_site_eV": {"(+2/+1)": {"r²SCAN": 0.94, "HSE06": 0.68, "DD-PBE0": 0.3, "HISS": 0.25, "HSE06, relaxed": 0.63}, "(+1/0)": {"r²SCAN": -0.45, "HSE06": -0.74, "DD-PBE0": -1.13, "HISS": -1.27, "HSE06, relaxed": -0.78}}, "correlation_energy_U_there,_the_second_electron's_level_less_the_first's_eV": {"r²SCAN": -1.39, "HSE06": -1.42, "DD-PBE0": -1.43, "HISS": -1.52, "HSE06, relaxed": -1.42}, "note_on_the_runs": "A run of rough relaxations has up to four, with the time of all and the steps of the longest.", "run_times": ["rough r²SCAN relaxations of a search, in our DFT code, 40 runs (160 to 161 atoms): 43 to 670 s each on 8 vCPUs (AMD EPYC, Intel Xeon).", "relaxations with a learned potential, and not DFT, 2 runs (160 atoms): 6 to 8 s each on one shared H100.", "r²SCAN relaxation and single point, in our DFT code, 5 runs (160 to 161 atoms): 142 to 303 s each on 8 vCPUs (AMD EPYC, Intel Xeon).", "single points in HSE06, DD-PBE0, HISS, with the search for lower states, in our DFT code, 3 runs (160 to 161 atoms): 35 to 41 s each on one H200.", "HSE06 relaxation and single point, in our DFT code, 3 runs (160 to 161 atoms): 19 to 20 s each on one H200.", "rough r²SCAN relaxations of a search, in our DFT code (160 atoms): 207 s on 4 vCPUs (AMD EPYC).", "single points in HSE06, DD-PBE0, HISS, with the search for lower states, in our DFT code (160 atoms): 143 s on one H100.", "HSE06 relaxation and single point, in our DFT code (160 atoms): 55 s on one H100.", "the molecule O₂ in each method, in our DFT code (2 atoms): 48 s on one H200.", "r²SCAN force constants by finite differences, in our DFT code (161 atoms): 170 s on 8 vCPUs (AMD EPYC).", "rough r²SCAN relaxations of a search, in our DFT code (161 atoms): 15 s on one H100.", "r²SCAN relaxation and single point, in our DFT code (161 atoms): 20 s on one H200.", "single points in r²SCAN, HSE06, DD-PBE0, HISS, with the search for lower states, in our DFT code (161 atoms): 128 s on one H200.", "single points in HSE06, with the search for lower states, in our DFT code (161 atoms): 36 s on one H200."]}